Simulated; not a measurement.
{"material": "amorphous Sb₃₇Ge₂₇Te₃₆", "family": "selector and phase-change alloys", "design": {"base": "Ge", "second": "Sb", "second_percent": 37, "third": "Te", "third_percent": 36, "fourth": null, "fourth_percent": 0}, "nominal_atomic_percent": {"Ge": 27.0, "Sb": 37.0, "Te": 36.0}, "method": "One cell of this glass, which learned potentials quenched from the melt and DFT then relaxed. One cell's values scatter about the glass's. The melts were cooled under a load, which was chosen to bring six trial glasses near their measured densities. So fast a quench leaves more disorder than a real glass has, and the composition may really crystallise or unmix. VASP then calculated the cells in r²SCAN+rVV10 at one k-point, without spin. A cell counts as relaxed if no force is over 0.15 eV/Å. A learned potential proposes how the ions follow a strain or a field, and directions in which it slides are pinned. That can leave one cell's modulus a fifth too high. The moduli are Voigt's averages, an upper bound. Neighbours are counted within 0.4 Å of the sum of their covalent radii but not across four-membered rings, and their means are over the atoms. The mean bond length averages each kind of bond's median. The formation energy is from the elements' crystals and molecules, whose runs had their own cutoff and k-meshes, with no correction. The electrons' responses are plain r²SCAN's. The spectrum is of independent electrons on a finer mesh, with the empty bands raised by HSE06's shift. Tauc's line is fitted where α is 100,000 to 400,000 per cm. The index is at 1550 nm, from that spectrum alone. The index leaves out the defects' absorption, below the Tauc gap or under 0.25 eV in r²SCAN. A nearly gapless cell's index can be a fifth from the others'.", "check_against_measurements": {"summary": "Against measurements on chalcogenide films and glasses, this method's mean error, and its root-mean-square error in a change, were: density 3% low and 4% (32 cases, and 1 with no value); Young's modulus 14% low and 20% (32 cases); index 7% high and 11% (18 cases); dielectric constant κ 4% high and 24% (8 cases, and 2 with no value); Tauc gap 22% low and 29% (27 cases). Over amorphous materials of all sorts, they were 1% high and 2% for 50 bond lengths, and 1% high and 13% for 53 coordination numbers. Between like materials the Tauc gap did no better than predicting no change. There were too few cases to judge dielectric constant κ. No formation energy or thermal conductivity was compared.", "properties": {"density": {"bar": "met", "least_change_taken_as_resolved": "10%"}, "Young's modulus": {"bar": "missed, with an error in a change of 20%, against a bar of 13% and 44% for predicting no change", "least_change_taken_as_resolved": "22%"}, "refractive index": {"bar": "missed, with an error in a change of 11%, against a bar of 3.5% and 22% for predicting no change", "least_change_taken_as_resolved": "13%"}, "mean bond length": {"bar": "missed, with an error in a change of 2.7% among films, against a bar of 2% and 22% for predicting no change", "least_change_taken_as_resolved": "4%"}, "mean coordination number": {"bar": "missed, with an error in a change of 13% (15% among films), against a bar of 10% and 69% for predicting no change", "least_change_taken_as_resolved": "17%"}}, "failed": {"Tauc gap, between like materials": "an error in a change of 29%, against a bar of 9% and 24% for predicting no change"}}, "atoms_in_the_cell": {"Ge": 28, "Sb": 38, "Te": 37}, "density_g_per_cm3": 5.798, "youngs_modulus_gpa": 24.268, "mean_coordination": 2.971, "mean_bond_length_angstrom": 2.761, "formation_energy_ev_per_atom": 0.087, "bulk_modulus_gpa": 21.84, "shear_modulus_gpa": 9.229, "failures": [], "structure_from_the_learned_potential": {"cubic_cell_side_angstrom": 14.733, "positions_angstrom": {"Ge": [[5.184, 8.183, 8.946], [14.685, 13.5, 13.659], [13.666, 4.641, 6.681], [4.742, 7.043, 1.606], [8.559, 4.527, 9.87], [9.738, 9.514, 2.883], [5.902, 14.6, 3.629], [10.48, 4.533, 11.432], [9.511, 5.577, 4.853], [4.192, 8.051, 3.799], [4.151, 3.229, 2.858], [4.901, 5.377, 11.328], [9.144, 13.892, 13.39], [2.216, 4.774, 2.674], [11.619, 5.327, 7.97], [9.998, 13.69, 2.662], [6.119, 13.611, 10.991], [0.009, 3.651, 2.941], [8.887, 1.084, 11.926], [3.441, 6.501, 9.672], [3.036, 13.998, 14.516], [11.505, 10.94, 7.052], [1.054, 5.002, 12.123], [13.419, 5.258, 4.314], [0.159, 9.312, 5.827], [4.657, 3.016, 5.32], [10.519, 12.244, 12.15], [6.551, 3.644, 10.934]], "Sb": [[8.028, 0.165, 9.571], [0.274, 11.994, 7.551], [7.139, 2.57, 13.279], [13.407, 2.984, 0.651], [4.764, 9.359, 11.375], [3.7, 9.469, 7.129], [13.644, 14.642, 2.308], [5.164, 0.433, 12.925], [3.098, 1.614, 11.241], [12.189, 6.311, 10.438], [11.872, 0.937, 9.273], [10.006, 7.213, 6.874], [11.231, 6.138, 2.91], [0.518, 1.349, 4.248], [10.671, 3.724, 1.408], [2.466, 6.409, 0.49], [2.798, 6.14, 5.02], [5.257, 11.919, 7.144], [8.917, 3.049, 5.427], [12.141, 13.367, 6.18], [1.45, 5.394, 7.93], [10.328, 13.123, 9.532], [12.429, 11.998, 14.061], [3.265, 10.231, 13.996], [11.824, 8.209, 13.649], [11.378, 2.058, 11.898], [7.915, 6.932, 8.931], [10.015, 3.105, 8.138], [10.244, 8.511, 9.885], [1.809, 10.106, 9.21], [13.218, 1.992, 6.273], [7.209, 6.37, 3.833], [8.95, 10.944, 6.264], [2.584, 10.09, 3.321], [7.0, 13.323, 0.182], [4.413, 11.589, 1.654], [1.249, 9.031, 0.948], [2.864, 0.184, 7.872]], "Te": [[0.337, 7.344, 3.954], [2.518, 13.032, 5.809], [0.8, 12.737, 1.335], [11.27, 2.028, 4.134], [3.369, 3.898, 13.022], [5.962, 4.524, 1.473], [9.307, 13.767, 5.954], [7.603, 10.771, 8.679], [6.363, 8.822, 5.043], [1.828, 7.441, 11.593], [13.935, 5.382, 13.958], [0.052, 7.99, 8.227], [12.728, 10.727, 9.33], [12.658, 12.339, 3.623], [5.104, 2.296, 9.29], [6.673, 11.459, 12.384], [12.099, 9.417, 1.485], [4.051, 12.62, 9.673], [9.143, 11.524, 1.116], [3.675, 0.671, 2.405], [1.148, 1.17, 13.826], [5.921, 9.264, 0.701], [9.596, 9.667, 12.488], [12.306, 9.176, 5.302], [0.336, 14.392, 9.141], [6.239, 12.062, 4.009], [5.671, 5.137, 6.359], [0.249, 3.679, 10.022], [6.19, 7.226, 12.622], [10.996, 0.092, 0.292], [8.618, 7.503, 1.506], [7.786, 0.825, 2.088], [13.875, 9.897, 12.693], [5.917, 0.841, 6.053], [9.553, 5.207, 13.762], [1.909, 12.327, 12.383], [2.273, 2.735, 6.415]]}}, "structure_relaxed_by_dft": {"cubic_cell_side_angstrom": 14.827, "positions_angstrom": {"Ge": [[5.195, 8.259, 9.176], [14.757, 13.652, 13.798], [13.638, 4.694, 6.723], [4.806, 7.223, 1.509], [8.609, 4.562, 9.861], [9.718, 9.477, 2.906], [5.882, 14.636, 3.586], [10.534, 4.456, 11.436], [9.648, 5.731, 4.89], [4.26, 8.151, 3.738], [4.286, 3.406, 2.804], [5.017, 5.422, 11.388], [9.244, 13.917, 13.507], [2.265, 4.866, 2.689], [11.602, 5.396, 8.003], [9.969, 13.663, 2.607], [6.093, 13.705, 11.063], [0.073, 3.698, 2.979], [8.98, 1.028, 12.026], [3.552, 6.328, 9.585], [3.024, 14.162, 14.599], [11.588, 11.082, 7.09], [1.007, 5.014, 12.195], [13.559, 5.295, 4.355], [0.211, 9.482, 6.015], [4.847, 3.1, 5.305], [10.597, 12.205, 12.281], [6.688, 3.657, 11.056]], "Sb": [[8.007, 0.164, 9.692], [0.218, 12.092, 7.859], [7.311, 2.581, 13.42], [13.481, 3.15, 0.695], [4.854, 9.486, 11.657], [3.657, 9.435, 7.249], [13.709, 0.011, 2.4], [5.193, 0.461, 13.029], [3.167, 1.639, 11.299], [12.217, 6.322, 10.511], [11.841, 0.765, 9.314], [10.063, 7.331, 6.942], [11.464, 6.234, 2.973], [0.576, 1.397, 4.34], [10.774, 3.79, 1.607], [2.459, 6.519, 0.511], [2.784, 6.26, 4.983], [5.189, 11.94, 7.047], [8.817, 3.259, 5.505], [12.419, 13.499, 6.233], [1.242, 5.331, 7.945], [10.253, 13.104, 9.693], [12.6, 11.902, 14.126], [2.707, 10.082, 13.943], [11.798, 8.019, 13.936], [11.485, 1.975, 11.912], [7.942, 7.004, 8.991], [10.011, 3.139, 8.132], [10.297, 8.519, 10.004], [1.827, 10.091, 9.359], [13.291, 2.012, 6.255], [7.307, 6.387, 3.824], [9.075, 11.304, 6.112], [2.686, 10.253, 3.258], [7.059, 13.345, 0.197], [4.269, 11.453, 1.146], [1.003, 8.919, 1.261], [2.842, 0.219, 7.913]], "Te": [[0.36, 7.452, 4.132], [2.356, 13.171, 5.904], [0.807, 12.944, 1.415], [11.344, 2.035, 4.154], [3.413, 3.918, 13.05], [5.946, 4.701, 1.183], [9.588, 14.108, 6.203], [7.584, 10.89, 8.441], [6.424, 8.757, 5.114], [1.95, 7.379, 11.503], [14.053, 5.61, 14.244], [14.806, 8.1, 8.356], [12.757, 10.861, 9.436], [12.765, 12.471, 3.662], [5.197, 2.409, 9.355], [6.91, 11.501, 12.244], [12.06, 9.588, 1.483], [4.071, 12.759, 9.646], [9.156, 11.458, 1.042], [3.713, 0.852, 2.379], [1.164, 1.28, 13.883], [6.253, 9.379, 0.827], [9.646, 9.613, 12.612], [12.433, 9.268, 5.401], [0.262, 14.6, 9.294], [6.143, 12.107, 3.867], [6.296, 4.906, 6.524], [0.152, 3.658, 10.051], [6.307, 7.274, 12.727], [11.074, 0.031, 0.361], [8.721, 7.446, 1.435], [7.837, 0.708, 2.033], [13.84, 9.638, 12.779], [5.963, 0.806, 5.99], [9.534, 4.975, 13.801], [1.921, 12.431, 12.488], [2.491, 2.904, 6.453]]}}, "run_times": ["melt and quench on a learned NEP in LAMMPS, and an anneal on PET-MAD-S 1.6, 6 runs (97 to 103 atoms): 793 to 879 s each on 4 vCPUs (AMD EPYC).", "r²SCAN+rVV10 relaxation in VASP, 6 runs (97 to 103 atoms): 616 to 933 s each on 16 vCPUs (AMD EPYC, Intel Xeon).", "r²SCAN response to a field in VASP, with no result, 2 runs: 59 to 64 s each on 16 vCPUs (AMD EPYC).", "r²SCAN+rVV10 elastic constants in VASP, 6 runs (97 to 103 atoms): 690 to 1,100 s each on 16 vCPUs (AMD EPYC, Intel Xeon).", "HSE06 levels in VASP, 4 runs (97 to 103 atoms): 133 to 244 s each on 16 vCPUs (AMD EPYC, Intel Xeon).", "r²SCAN optical spectrum in VASP, 4 runs (97 to 103 atoms): 364 to 557 s each on 16 vCPUs (AMD EPYC).", "r²SCAN response to a field in VASP, 2 runs (97 to 103 atoms): 1,710 to 1,745 s each on 16 vCPUs (Intel Xeon).", "r²SCAN+rVV10 force constants in VASP, 2 runs (97 to 103 atoms): 494 to 683 s each on 16 vCPUs (AMD EPYC)."]}